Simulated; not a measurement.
{"formula": "MgHfN2", "space_group": "Pnma", "property": "Seebeck coefficient against doping and temperature", "of": {"carriers": "holes"}, "method": {"name": "Boltzmann equation at a constant relaxation time, on r²SCAN's bands with spin–orbit coupling", "program": "The DFT code and BoltzTraP2 26.3.1", "known_error": "In our only tests with gaps over 1 eV in r²SCAN, on three oxides and TiCoSb, whose gaps reach 2.2 eV, it fell short of all 14 measured coefficients, typically by a third."}, "notes": ["BoltzTraP2 interpolated the bands from 225 k-points that symmetry leaves distinct, and misses further points near the edges by about 2 meV.", "Each mass is that of one parabolic band with as many holes and the same conductivity or Seebeck coefficient.", "The values without an axis are for grains of all orientations side by side.", "While one sign of carrier conducts, the coefficient depends on how the relaxation time changes with energy, and not on its length. The second set of values has scattering in proportion to the density of states, which in doped crystals missed measurements by more, nearly always falling short, and sometimes had the wrong sign.", "Doping only moves the Fermi level in the static crystal's bands, which is crude at 10²¹ per cm³. Phonon drag and polarons are left out, and whether the crystal can be so doped or so heated isn't calculated.", "The remaining notes are on the crystal's structure and ground state.", "The gap in r²SCAN is typically 20 to 30% too narrow, by our tests."], "caution": "Some of these results are doubtful; see the notes after them.", "values": {"net_doping_per_cm3": [1e+18, 1e+19, 1e+20, 1e+21], "seebeck_coefficient_microvolt_per_K": {"300 K": [435, 243, 87, 24], "600 K": [529, 333, 153, 52], "900 K": [588, 390, 204, 82]}, "seebeck_coefficient_with_scattering_by_density_of_states_microvolt_per_K": {"300 K": [383, 195, 55, 0], "600 K": [474, 279, 105, 0], "900 K": [526, 329, 144, 7]}, "seebeck_coefficient_by_axis_microvolt_per_K": {"a": {"300 K": [434, 241, 85, 12], "600 K": [524, 328, 148, 29], "900 K": [578, 380, 192, 54]}, "b": {"300 K": [436, 243, 88, 27], "600 K": [530, 334, 155, 57], "900 K": [591, 394, 207, 88]}, "c": {"300 K": [433, 240, 84, 12], "600 K": [524, 327, 147, 33], "900 K": [577, 380, 191, 58]}}, "conductivity_over_relaxation_time_1e18_per_ohm_m_s": {"300 K": [0.064, 0.63, 6.0, 46], "600 K": [0.06, 0.6, 5.8, 45], "900 K": [0.057, 0.57, 5.5, 42]}, "conductivity_over_relaxation_time_by_axis_1e18_per_ohm_m_s": {"a": {"300 K": [0.022, 0.22, 2.0, 13], "600 K": [0.02, 0.2, 1.9, 12], "900 K": [0.019, 0.19, 1.8, 11]}, "b": {"300 K": [0.14, 1.4, 14, 110], "600 K": [0.14, 1.4, 13, 110], "900 K": [0.13, 1.3, 13, 100]}, "c": {"300 K": [0.025, 0.25, 2.3, 14], "600 K": [0.023, 0.23, 2.2, 13], "900 K": [0.021, 0.21, 2.0, 12]}}, "fermi_level_below_the_valence_band_top_eV": {"300 K": [-0.07, 0.0, 0.11, 0.46], "600 K": [-0.19, -0.06, 0.09, 0.44], "900 K": [-0.33, -0.15, 0.06, 0.41]}, "conductivity_mass_in_electron_masses": {"300 K": [0.44, 0.45, 0.47, 0.61], "600 K": [0.47, 0.47, 0.49, 0.63], "900 K": [0.49, 0.5, 0.51, 0.67]}, "seebeck_mass_in_electron_masses": {"300 K": [0.64, 0.64, 0.66, 0.8], "600 K": [0.66, 0.66, 0.68, 0.88], "900 K": [0.69, 0.69, 0.71, 0.95]}, "highest_power_factor_over_relaxation_time_1e10_W_per_m_K2_s": {"300 K": 4.9, "600 K": 14, "900 K": 28}, "doping_at_that_power_factor_per_cm3": {"300 K": 5e+19, "600 K": 2e+20, "900 K": 1e+21}, "seebeck_coefficient_at_that_power_factor_microvolt_per_K": {"300 K": 130, "600 K": 126, "900 K": 82}, "with_a_coefficient_of_at_least_100_microvolt_per_K": {"highest_power_factor_over_relaxation_time_1e10_W_per_m_K2_s": {"900 K": 27}, "doping_at_that_power_factor_per_cm3": {"900 K": 6e+20}, "seebeck_coefficient_at_that_power_factor_microvolt_per_K": {"900 K": 100}}, "gap_of_these_bands_eV": 1.98}, "structure": {"cell": {"a": 6.368, "b": 4.419, "c": 7.386}, "sites": [["Mg", "4c", 0.0783, 0.25, 0.1187], ["Hf", "4c", 0.0878, 0.25, 0.6304], ["N", "4c", 0.4157, 0.25, 0.632], ["N", "4c", 0.4206, 0.25, 0.1152]], "relaxed_in": "r²SCAN", "starting_structure": "a calculated one from the Alexandria database"}, "ground_state": {"method": "r²SCAN", "program": "dft", "energy_above_hull_meV_per_atom": 49, "magnetic_order": "none"}, "notes_on_the_results": {"notes": ["The bands have a gap of 1.98 eV, against a gap of 1.98 eV without spin–orbit coupling.", "Within 0.3 eV of their top, the valence bands have maxima at Γ (one valley).", "The highest power factor is sought among the dopings of 10¹⁷ to 10²¹ per cm³ that give the coefficient the carriers' own sign, and leave the Fermi level within 0.5 eV of the gap. At 900 K it is still rising at one of those limits. At 900 K its coefficient is under 100 μV/K in size, so the carriers' own conduction of heat would leave a poor thermoelectric.", "The remaining notes are on the crystal's structure and ground state.", "The crystal lies 49 meV per atom above another structure of this formula, one built by analogy with a form of MgZrN₂, in space group I4_1/amd."]}, "run_times": {"this_property": ["r²SCAN+SOC single point with band energies, 3 runs (16 atoms, 54 k-points): from 19 s (bands at 45 k-points) to 34 s (bands at 121 k-points) on 16 vCPUs (AMD EPYC), summing to 80 s.", "BoltzTraP2, band interpolation and Boltzmann transport (16 atoms, 10 bands, 225 irreducible k-points): 5 s on 4 vCPUs (Intel Xeon).", "BoltzTraP2, band interpolation and search for valleys (16 atoms, 10 bands, 225 irreducible k-points): 2 s on 4 vCPUs (Intel Xeon).", "Together these used 22 vCPU-minutes."]}}